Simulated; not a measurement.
{"formula": "Sr2MgH6", "space_group": "P-3m1", "property": "point defect", "of": {"defect": "La on Sr's site"}, "method": {"name": "DD-RSH-CAM supercell at one k-point, with the atoms held where r²SCAN left them after a search in PBEsol, and corrected for its size", "program": "VASP 6.6.1, with our DFT code for the band gap and the permittivities, and pydefect 0.10.1 for the correction", "known_error": "Seventeen donors' levels were 0.19 eV from measured ones on average, but the six deeper than 0.1 eV were 0.4 off and the worst 1.7."}, "notes": ["Charges from +1 to −3 were calculated, in a supercell of 54 atoms whose images lie 9.5 Å apart. There, at one mean-value k-point, away from Γ, VASP relaxed 21 defect structures with PBEsol, and then, with r²SCAN, the best at each charge that the defect held. A relaxation stops, often at its first step in the second functional, once it is predicted to gain under 4 meV more in the first or 8 meV in the second, and that gain is counted. One that runs out of steps may have up to 50 meV left. The size correction (after Kumagai and Oba) uses a static permittivity of 11.9 to 17.2 by axis.", "VASP then ran DD-RSH-CAM on six of the defect's structures and on the perfect cell, with the atoms held. Those are the states that were stable in r²SCAN or might become so, with any other spin that lay lowest in PBEsol but that neither of the two could hold, and the hybrid hasn't tested any other charge. The valence-band top is the perfect cell's highest level, moved by r²SCAN's step from its k-point to the true top, and the gap of 4.6 eV is DD-RSH-CAM's by our DFT code. DD-RSH-CAM's share of exact exchange falls from 100% at short range to 23% at long range, which is the inverse of the crystal's electronic permittivity, and is half way between at 0.4 Å.", "Where La has a partly filled d or f shell, its levels are less sure, since its structures and spins come from semilocal functionals, and a hybrid too can misplace such a shell.", "Only the nearest neighbours are listed, so longer bonds may be left out.", "The remaining notes are on the crystal's structure and ground state.", "The gap in r²SCAN is typically 20 to 30% too narrow, by our tests."], "caution": "Some of these results are doubtful; see the notes after them.", "structure": {"cell": {"a": 5.471, "c": 4.187}, "sites": [["Sr", "2d", "1/3", "2/3", 0.2636], ["Mg", "1a", 0, 0, 0], ["H", "6i", 0.1767, 0.8233, 0.7652]], "relaxed_in": "r²SCAN", "starting_structure": "a calculated one from the Materials Project"}, "values": {"host_band_gap_eV": 4.56, "stable_charges": null, "transition_levels": [{"charges": "+1/0", "above_valence_band_eV": null, "below_conduction_band_eV": null}, {"charges": "0/-1", "above_valence_band_eV": null, "below_conduction_band_eV": null}]}, "ground_state": {"method": "r²SCAN", "program": "our DFT code", "energy_above_hull_meV_per_atom": 5, "magnetic_order": "none"}, "notes_on_the_results": {"notes": ["The study in r²SCAN has these doubts. At a charge of 0 the electron settles on La, whose empty 4f levels r²SCAN puts too low, so that charge's energy and levels aren't settled. The hybrid ran only on its structures, so a level beside a charge of 0 isn't settled here either.", "As the Fermi level rises through the gap, the defect's charge seems to go from +1 to 0, then −1. (+1/0) isn't settled: at a charge of 0, the study in r²SCAN, with self-interaction taken out, traps its electron, and the hybrid binds it less than that study does, and by under 0.6 eV if at all, on a structure from that study. Whatever that state's energy, the charges +1 and −1 cross 4.13 eV above the valence-band top and 0.44 eV below the conduction-band bottom, so the donor level is at least that deep. (0/−1) isn't settled: at a charge of 0, the study in r²SCAN, with self-interaction taken out, traps its electron, and the hybrid binds it less than that study does, and by under 0.6 eV if at all, on a structure from that study. The charge of −1 may not be stable at all, since the state at a charge of 0 may lie lower.", "Counting from the valence-band top, the study from r²SCAN's energies, in HSE06's gap of 3.7 eV, has (+1/0) at 2.95 eV. That puts (+1/0) 0.77 eV below HSE06's conduction-band bottom. That study's energy at a charge of 0 isn't plain r²SCAN's, whose self-interaction tends to spread a carrier. The trapped electron's energy is taken from its orbital, as calculated in the same structure without that carrier. Not all of that study's levels are settled.", "At a charge of +1, it has 12 H at 2.46 to 2.58 Å, where Sr had 12 H at 2.56 to 2.74 Å. At a charge of −1, it has 10 H at 2.42 to 2.82 Å, where Sr had 12 H at 2.56 to 2.74 Å (of which 2 H are now 3.32 to 3.47 Å away), and 2 H atoms have moved 0.6 to 0.8 Å away from the defect's site.", "With self-interaction taken out, the study in r²SCAN traps an electron 0.77 eV from the conduction-band bottom, at a charge of 0. Methods can differ by half an eV or more on such a carrier, even on one structure.", "These further numbers aren't settled. A state at a charge of 0 isn't counted, since a carrier is bound less than in r²SCAN with its self-interaction taken out. If it is counted, then by DD-RSH-CAM's own states, at +1, 0, −1, −2 and −3, (+1/0) lies 0.45 eV below the conduction-band bottom, and (0/−1) lies 0.42 eV below the conduction-band bottom.", "No starting structure put a second electron into the first one's distortion, so a state with two may lie lower than any here, which would deepen its level or add one."]}, "run_times": {"this_property": ["Our DFT code, r²SCAN DFPT permittivity and Born charges with their ground state (9 atoms, 150 k-points, further k-points of its own for the field's response): 8 s on 16 vCPUs (AMD EPYC).", "Our DFT code, RPA@r²SCAN dielectric matrix at one q-point with its ground state (9 atoms, 9 k-points, 974 empty bands, 150 eV screening cutoff): 10 s on 16 vCPUs (Intel Xeon).", "Our DFT code, DD-RSH-CAM single point (9 atoms, 60 k-points): 10 s on 16 vCPUs (Intel Xeon).", "Our DFT code, DD-RSH-CAM's screened stand-in single point with band energies (9 atoms, 60 k-points, bands at 2 k-points): 12 s on 16 vCPUs (Intel Xeon).", "Our DFT code, r²SCAN single point (9 atoms, 150 k-points): 7 s on 4 vCPUs (Intel Xeon).", "Our DFT code, HSE06 single point with band energies (9 atoms, 60 k-points, bands at 2 k-points): 7 s on 16 vCPUs (Intel Xeon).", "Our DFT code, r²SCAN single point with band energies (9 atoms, 189 k-points, bands at 4 k-points): 6 s on 4 vCPUs (Intel Xeon).", "Our DFT code, r²SCAN DFPT Γ-point phonons, permittivity and Born charges with their ground state (9 atoms, 150 k-points, further k-points of its own for the field's response): 10 s on 16 vCPUs (AMD EPYC).", "pydefect, finite-size charge corrections, 36 runs: 1 to 4 s each on 4 vCPUs, summing to 86 s.", "Its runs, timed or not, include those on the perfect crystal, and the semilocal search for the defect's structures."]}}